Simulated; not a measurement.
{"formula": "C7H8ClNO3S", "space_group": "Cc", "property": "refractive index and optical absorption", "method": {"name": "r²SCAN+rVV10 by independent particles, moved to HSE06's gap, without excitons, local fields, phonons or spin–orbit coupling", "program": "dft", "known_error": "In our tests on three crystals of molecules or rare-gas atoms the refractive index was 6 to 9% too high, partly because their relaxed cells are denser than the measured ones."}, "notes": ["Local fields, which are strong in a molecule or a molecular ion, would lower the index most along its bonds, and can halve the birefringence, though they hardly changed a carbonate's.", "The onsets rest on HSE06's gap, which is too narrow in such crystals, and leave out excitons, which lower a real edge and so take back much of that error, or reverse it. In our two tests, that gap lay 0.3 and 0.4 eV above the measured edge of absorption.", "Coordinates of k are in the reciprocal axes of the conventional cell.", "The remaining notes are on the crystal's structure and ground state.", "In a crystal of molecules, the gap in r²SCAN+rVV10 was typically 35 to 45% narrower than by G₀W₀ in our tests."], "values": {"refractive_index_at_long_wavelengths": 1.76, "electronic_permittivity": 3.09, "refractive_index_at_589_nm": 1.8, "refractive_index_at_589_nm_by_polarisation": {"perpendicular to the ab plane": 1.64, "along a": 1.84, "along b": 1.9}, "birefringence_at_long_wavelengths": 0.228, "birefringence_at_589_nm": 0.257, "abbe_number": 28, "onset_of_direct_absorption_at_1_per_μm_eV": 5.16, "onset_above_band_gap_eV": 0.05, "onset_of_direct_absorption_at_10_per_μm_eV": 5.2, "direct_absorption_at_589_nm_per_μm": 0, "efficiency_of_an_ideal_solar_cell_0.5_μm_thick_by_direct_absorption_percent": 0.0}, "structure": {"cell": {"a": 7.094, "b": 31.432, "c": 4.901, "beta": 129.98}, "sites": [["C", "4a", 0, 0.0562, 0], ["C", "4a", 0.0346, 0.3436, 0.8816], ["C", "4a", 0.0549, 0.3815, 0.7573], ["C", "4a", 0.173, 0.1287, 0.2672], ["C", "4a", 0.1877, 0.0905, 0.1367], ["C", "4a", 0.3412, 0.1613, 0.3859], ["C", "4a", 0.3839, 0.0864, 0.1375], ["H", "4a", 0.0236, 0.1337, 0.2707], ["H", "4a", 0.0832, 0.0276, 0.1639], ["H", "4a", 0.1506, 0.1983, 0.4816], ["H", "4a", 0.2056, 0.3857, 0.7559], ["H", "4a", 0.288, 0.2273, 0.366], ["H", "4a", 0.3528, 0.4333, 0.4983], ["H", "4a", 0.4519, 0.2076, 0.7726], ["H", "4a", 0.4183, 0.453, 0.2289], ["O", "4a", 0.1086, 0.2724, 0.7034], ["O", "4a", 0.3126, 0.2839, 0.3289], ["O", "4a", 0.4497, 0.323, 1.0523], ["N", "4a", 0.3065, 0.2005, 0.5057], ["S", "4a", 0.2466, 0.302, 1.003], ["Cl", "4a", 0.4193, 0.0398, 0.9822]], "relaxed_in": "r²SCAN+rVV10", "starting_structure": "a measured one from the Crystallography Open Database"}, "ground_state": {"method": "r²SCAN+rVV10", "program": "dft", "energy_above_hull_meV_per_atom": 217, "magnetic_order": "none"}, "notes_on_the_results": {"notes": ["Every transition is moved up by 0.82 eV, which makes the least direct gap 5.16 eV, as in HSE06. The band gap in HSE06 is 5.10 eV, and without phonons nothing is absorbed between the two.", "The transition across r²SCAN+rVV10's least direct gap, at the zone-boundary point k = (0.5, 0.5, 0), is weak: its Kane energy 2|p|²/m is 0.36 eV, as a mean over polarisations. The first transition at that point whose mean Kane energy is 1 eV or more lies 0.07 eV higher. But absorption is strong just above that gap, so the transition across the least direct gap doesn't describe the edge.", "The polarisations' onsets lie close together: their spread, from where one reaches 1 per μm to where all do, is 0.06 eV.", "Up to 12 eV, the mean ε₂, smoothed by 0.1 eV, has peaks of 6.6 at 5.6 eV, 0.50 at 7.0 eV and 0.82 at 8.0 eV."]}, "run_times": {"this_property": ["HSE06 single point with band energies (42 atoms, 15 k-points, bands at 9 k-points): 41 s on 16 vCPUs (Intel Xeon).", "r²SCAN+rVV10 single point with independent-particle optics (42 atoms, 40 k-points, 20-point k-mesh for the optics, 174 bands, k·p interpolation between the k-points): 26 s on 16 vCPUs (AMD EPYC).", "r²SCAN+rVV10 single point with independent-particle optics (42 atoms, 40 k-points, 1 k-point for the optics, 64 empty bands): 41 s on 16 vCPUs (AMD EPYC).", "Together these used 29 vCPU-minutes."]}}